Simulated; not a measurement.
{"formula": "KNiGa2(PO4)3·2H2O", "space_group": "C2/c", "property": "lattice thermal conductivity", "of": {"temperature_K": 300}, "method": {"name": "the phonons' Boltzmann equation with three-phonon, four-phonon and isotope scattering but none by spins, and wave-like tunnelling between branches, on forces from r²SCAN+U", "program": "The DFT code, and phono3py 4.13, with our own scripts for the force constants, the four-phonon rates and the isotopes' scattering", "known_error": "In our test of r²SCAN near 300 K on 44 crystals that are bonded in three dimensions, it lay typically 13% above single crystals' measured values and 50% above polycrystals', and one in ten was off by a factor of 2. None of those was a metal or a magnet, or held hydrogen. Our first tests had four-phonon rates from the quartic constants alone. With this record's method, on r²SCAN's or r²SCAN+rVV10's forces from the DFT code, 68 crystals' conductivities near 300 K lay a median of 12% above their measured values, and missed them by a factor of 1.3 on average. Most of those have no molecular ion."}, "notes": ["The conductivity is a mean over directions, for the perfect lattice as it is at 0 K, whether or not that survives to this temperature.", "The force constants were fitted to the forces in 70 randomly displaced supercells, with Born charges found by perturbation theory with PBEsol+U, on the crystal as relaxed in that, with a U of 6.2 eV on Ni.", "The forces are those of the ferromagnetic state that was calculated, at 0 K. Heat that the spins carry is left out, and so is their scattering of phonons. That scattering would lower the lattice's part, above all where the spins are disordered. In our test at 300 K, MnF₂, MnO and MnTe, and NiO and Fe₂O₃ with a U, came out at 0.7 to 1.4 times their measured conductivities, but Cr₂O₃ at 3.4 times.", "The strongest bonds set the cubic forces' share, which says little of a loosely held atom.", "The carriers' medians are weighted by the heat that each mode carries, and that of the free path needn't be the product of the other two. These medians follow whichever modes still carry the heat, so more scattering can raise them.", "Branches are counted from the lowest at each wavevector.", "The phonons' mesh has 90 wavevectors, and a listed mode's share of the heat is that of all its equivalent wavevectors together. The modes nearest Γ also stand for the longer waves that the mesh misses, so their shares, and those of the lowest frequencies, depend on the mesh. The four-phonon rates are sampled at random, so the lifetime and share of a mode that is scattered mostly that way can be far off.", "Tunnelling between branches is in the conductivity, and is left out of the shares of the heat and of the medians.", "Hydrogen's zero-point motion is large, and its effect on the force constants is left out. In our test, r²SCAN gave LiH 1.5 times its measured conductivity, and NaH 3 times a pressed pellet's.", "The heat capacity and the diffusivity too are the vibrations' alone.", "Wavevectors q are in the reciprocal axes of the conventional cell.", "The remaining notes are on the crystal's structure and ground state.", "In our tests on oxides of divalent Mn or Ni, the gap in r²SCAN with a U was mostly too narrow, by up to 1.8 eV.", "r²SCAN+U can choose the wrong magnetic order, or give one to a crystal that really has none."], "caution": "The crystal's structure or ground state is in some doubt; see the notes after the results.", "structure": {"cell": {"a": 13.237, "b": 10.138, "c": 8.839, "beta": 107.56}, "sites": [["K", "4e", 0, 0.1356, 0.25], ["Ni", "4e", 0, 0.7748, 0.25], ["Ga", "8f", 0.172, 0.4248, 0.5687], ["H", "8f", 0.1403, 0.2763, 0.0462], ["H", "8f", 0.1436, 0.128, 0.9975], ["P", "4e", 0, 0.5014, 0.25], ["P", "8f", 0.2095, 0.1265, 0.6806], ["O", "8f", 0.0576, 0.4086, 0.3852], ["O", "8f", 0.0737, 0.4007, 0.7004], ["O", "8f", 0.099, 0.1005, 0.6905], ["O", "8f", 0.0966, 0.2037, 0.9878], ["O", "8f", 0.2049, 0.4098, 0.1606], ["O", "8f", 0.2243, 0.0426, 0.5433], ["O", "8f", 0.2372, 0.2716, 0.6591]], "relaxed_in": "r²SCAN+U (U = 2.4 eV on Ni)", "starting_structure": "a measured one from the Crystallography Open Database"}, "values": {"conductivity_W_per_m_K": 1.4, "conductivity_by_axis_W_per_m_K": {"a": 1.5, "b": 1.1, "c": 1.6}, "principal_conductivities_W_per_m_K": [1.1, 1.4, 1.7], "isotopically_pure_conductivity_W_per_m_K": 1.4, "conductivity_in_100_nm_grains_W_per_m_K": 1.2, "conductivity_by_axis_within_one_100_nm_grain_W_per_m_K": {"a": 1.3, "b": 1.0, "c": 1.4}, "frequency_below_which_heat_is_carried_in_100_nm_grains_cm-1": {"50%": 65, "90%": 261}, "percent_of_heat_by_the_lowest_three_branches_in_100_nm_grains": 34, "lattice_thermal_diffusivity_mm2_per_s": 0.61, "isochoric_heat_capacity_MJ_per_m3_K": 2.24, "heat_carriers": {"median_free_path_nm": 7.0, "median_speed_km_per_s": 2.4, "median_lifetime_ps": 2.9, "percent_of_heat_capacity_that_carries_half_the_heat": 0.65}, "frequency_below_which_heat_is_carried_cm-1": {"50%": 60, "90%": 249}, "percent_of_heat_by_frequency_cm-1": {"0 to 50": 43, "50 to 100": 25, "100 to 150": 9, "150 to 200": 8, "200 to 250": 5, "250 to 300": 3, "300 to 350": 1, "350 to 400": 2, "over 400": 4}, "percent_of_heat_by_branch": {"1": 22, "2": 10, "3": 9, "4": 13, "5": 8, "6": 1, "7 to 150": 38}, "modes_that_carry_the_most_heat": [{"branch": 1, "at": "q = (0, 0, 1/5)", "equivalent_wavevectors": 2, "frequency_cm-1": 25, "speed_km_per_s": 3.2, "lifetime_ps": 32, "percent_of_heat": 8.7}, {"branch": 1, "at": "q = (1/3, 0, 0)", "equivalent_wavevectors": 2, "frequency_cm-1": 30, "speed_km_per_s": 3.2, "lifetime_ps": 18, "percent_of_heat": 5.4}, {"branch": 5, "at": "q = (0, 1/3, 0)", "equivalent_wavevectors": 2, "frequency_cm-1": 60, "speed_km_per_s": 4.7, "lifetime_ps": 4.3, "percent_of_heat": 4.1}, {"branch": 4, "at": "q = (1/3, 0, 0)", "equivalent_wavevectors": 2, "frequency_cm-1": 48, "speed_km_per_s": 5.1, "lifetime_ps": 4.4, "percent_of_heat": 3.5}, {"branch": 2, "at": "q = (1/3, 0, 0)", "equivalent_wavevectors": 2, "frequency_cm-1": 33, "speed_km_per_s": 3.5, "lifetime_ps": 7.8, "percent_of_heat": 2.9}, {"branch": 1, "at": "q = (0, 1/3, 0)", "equivalent_wavevectors": 2, "frequency_cm-1": 33, "speed_km_per_s": 2.9, "lifetime_ps": 7.6, "percent_of_heat": 2.7}, {"branch": 2, "at": "q = (1/3, 0, −1/5)", "equivalent_wavevectors": 2, "frequency_cm-1": 32, "speed_km_per_s": 3.2, "lifetime_ps": 7.9, "percent_of_heat": 2.4}, {"branch": 4, "at": "q = (1/3, 1/3, 0)", "equivalent_wavevectors": 4, "frequency_cm-1": 50, "speed_km_per_s": 3.3, "lifetime_ps": 3.4, "percent_of_heat": 2.3}], "heat_capacity_weighted_anharmonic_linewidth_percent_of_frequency": 3.3, "cubic_forces_at_classical_thermal_displacements_percent_of_harmonic": 14, "four_phonon_percent_of_heat_carrying_phonons_scattering": 24, "tunnelling_percent_of_conductivity": 35}, "ground_state": {"method": "r²SCAN+U", "program": "dft", "energy_above_hull_meV_per_atom": 0, "magnetic_order": "ferromagnetic", "kind_of_order_is_decided_in_this_method": false}, "notes_on_the_results": {"notes": ["The isotopes' scattering is by Tamura's formula, with each atom's density of modes from our own sum over 6,666 wavevectors, in place of phono3py's widths.", "The four-phonon rates are our own sum of the golden rule. Beside the quartic constants, their amplitude has the cubic ones in second order, which cancel much of the quartic term where stiff bonds swing.", "Resonances, which the three-phonon rates already count, are subtracted from the four-phonon ones, and a rate that then falls below zero is set to zero.", "The direction of the lowest principal value lies along b.", "The conductivity may not be converged, since the mesh of phonons has only 90 wavevectors.", "The value along c is rough, since in the relaxation-time approximation it changes by 24% between a coarser mesh of phonons and this one.", "The conductivity would be 26% higher without four-phonon scattering, and unchanged in the relaxation-time approximation.", "Our own correction for the longest sound waves, which phono3py's mesh samples poorly, gives 12% of the conductivity.", "The grains' walls are taken to scatter every phonon. The conductivity in grains includes 0.48 W/(m K) of tunnelling, which was calculated again with the walls' scattering added to the modes' widths. The values by axis within one grain include tunnelling.", "Tunnelling isn't calculated again for the mean values without four-phonon scattering and with one isotope of each element, but is held at 0.48 W/(m K).", "By the fitted force constants, the lowest optical mode at Γ is 44 cm⁻¹, with 92% of its kinetic energy on K; and the lowest mode of the waves that double the cell, at the zone-boundary point q = (1, 0, 0), is 38 cm⁻¹, with 76% of its kinetic energy on K and 16% on O. Under 40 cm⁻¹ the fit can be off by tens of cm⁻¹, and can hide a weak instability. A mode can be low because its atoms are heavy, so these shares needn't show which atom is held most loosely.", "A separate calculation of its harmonic spectrum, by frozen waves, found no imaginary mode at its own wavevectors.", "The remaining notes are on the crystal's structure and ground state.", "The magnetic order is undecided, since the lowest states are too close to rank with confidence.", "The gap depends on the order: in r²SCAN+U and on the same k-points, another state, with opposed spins and no net moment, has a gap that is 0.06 eV wider."]}, "run_times": {"this_property": ["Drawing of randomly displaced supercells: 9 s on 4 vCPUs (Intel Xeon).", "r²SCAN+U single point, 74 runs (spin-polarised): from 25 s (150 atoms, 2 k-points) to 5.3 min (250 atoms, 2 k-points) on 16 vCPUs, summing to 2.1 h.", "PBEsol+U single point, 2 runs (50 atoms, spin-polarised): 8 s (18 k-points) and 49 s (72 k-points) on 16 vCPUs.", "PBEsol+U relaxation (50 atoms, 18 k-points, spin-polarised, 6 steps): 42 s on 16 vCPUs (Intel Xeon).", "PBEsol+U single point with band energies, 2 runs (50 atoms, 72 k-points, spin-polarised): 29 s (bands at 5 k-points) and 72 s (bands at 59 k-points) on 16 vCPUs (Intel Xeon).", "PBEsol+U DFPT permittivity and Born charges with their ground state (50 atoms, 18 k-points, further k-points of its own for the field's response, spin-polarised): 2.3 min on 16 vCPUs (Intel Xeon).", "phono3py and our own script, phonon Boltzmann transport with three-phonon scattering and randomly sampled four-phonon processes, after a fit of force constants to given forces (50 atoms, 90 three-phonon q-points): 48 min on 16 vCPUs (Intel Xeon).", "Together these used 48 vCPU-hours."]}}